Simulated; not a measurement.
{"formula": "Mn2GaC", "space_group": "R3m", "property": "magnetic ground state among collinear orders", "method": {"name": "r²SCAN", "program": "dft", "known_error": "On metals of V to Ni other than oxides and halides in our tests, it told rightly whether a magnet has a net moment or is an antiferromagnet in 82 of 96, made strong magnets' net moments 14% too large on average, and gave moments to 13 of 22 that have no magnetic order. Its competing phases and elements may have used any of our builds. Put on one zero, their energies agreed within 0.13 meV per atom in nine of ten, but about one magnetic run in fifty ended in another state."}, "notes": ["The moments are spins alone, and a site's is that within a sphere whose radius is about 0.4 of its atom's shortest bond.", "A label such as Mn1 counts that element's sites, in the structure's order.", "Plain r²SCAN's moments in the antiferromagnetic metals that we tested were about right where the measured ones are large, but 1 to 2 μB too high where those are about 2 μB or less. Plain r²SCAN also gives moments, small or large, to many metals that have no magnetic order."], "caution": "Some of these results are doubtful; see the notes after them.", "structure": {"cell": {"a": 2.874, "c": 18.967}, "sites": [["Mn", "3a", 0, 0, 0], ["Mn", "3a", 0, 0, 0.2193], ["Ga", "3a", 0, 0, 0.4427], ["C", "3a", 0, 0, 0.6103]], "relaxed_in": "r²SCAN", "starting_structure": "a calculated one from the Alexandria database"}, "values": {"magnetic_order": "antiferromagnetic", "kind_of_order_is_decided_in_this_method": true, "net_moment_μB_per_formula_unit": 0.0, "site_moments_μB": {"Mn1": [2.39, -2.39], "Mn2": [2.39, -2.39], "C": [0.28, -0.28]}, "list_of_orders": [{"order": "the ground state's order (spins opposed in none of the Mn1–Mn2 pairs at 2.74 Å and all at 4.14 Å)", "energy_meV_per_magnetic_atom": -5.6}, {"order": "parallel spins", "energy_meV_per_magnetic_atom": 0}, {"order": "spins opposed in 1/3 of the Mn1–Mn2 pairs at 2.74 Å and half at 4.14 Å", "energy_meV_per_magnetic_atom": 76}, {"order": "spins opposed in half of the Mn1–Mn2 pairs at 2.74 Å and half at 4.14 Å", "energy_meV_per_magnetic_atom": 106}, {"order": "spins opposed in all of the Mn1–Mn2 pairs at 2.74 Å and none at 4.14 Å", "energy_meV_per_magnetic_atom": 127}]}, "ground_state": {"method": "r²SCAN", "program": "dft", "energy_above_hull_meV_per_atom": 36}, "notes_on_the_results": {"notes": ["By their coarse meshes of k-points, the list's energies can be several meV off.", "The crystal lies 36 meV per atom above another structure of this formula, one built by analogy with a form of Cr₂GaC, in space group P6_3/mmc.", "Spins are parallel out to 3.96 Å, and opposed in all of the Mn1–Mn2 pairs at 4.16 Å and in none at 4.89 Å. The spins form (001) layers 2.2 to 4.2 Å apart, two up and two down.", "This is the lowest state found from 16 collinear starts. The list's distances and energies, per Mn, are from rougher runs with fewer k-points, on the structure relaxed from parallel spins. With the two compared states relaxed and with the full k-points, this state lies 7.6 meV per Mn below parallel spins. The list leaves out further states, from +109 up."]}}